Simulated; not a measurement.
{"formula": "CsOH·3H2O", "space_group": "P2_1/c", "property": "point defect", "of": {"defect": "F on O's site", "site": ["O", "4e", 0.3042, 0.5345, 0.111]}, "method": {"name": "DD-RSH-CAM supercell at one k-point, with the atoms held where r²SCAN+rVV10 left them after a search in PBEsol, and corrected for its size", "program": "VASP 6.6.1, with our DFT code for the band gap and the permittivities, and pydefect 0.10.1 for the correction", "known_error": "Seventeen donors' levels were 0.19 eV from measured ones on average, but the six deeper than 0.1 eV were 0.4 off and the worst 1.7."}, "notes": ["Only the nearest neighbours are listed, so longer bonds may be left out.", "In our tests on nine oxides of Zn, Cd or main-group metals, DD-RSH-CAM's gap was always wider than the measured one, by 0.7 eV on average. So this gap may be too wide, and levels may lie nearer one edge or both than is given.", "The remaining notes are on the crystal's structure and ground state.", "The gap in r²SCAN+rVV10 is typically 20 to 30% too narrow, by our tests."], "caution": "Some of these results are doubtful; see the notes after them.", "structure": {"cell": {"a": 8.597, "b": 5.923, "c": 12.125, "beta": 127.78}, "sites": [["Cs", "4e", 0.1822, 0.1578, 0.2428], ["O", "4e", 0.002, 0.7067, 0.0973], ["O", "4e", 0.2696, 0.6281, 0.4361], ["O", "4e", 0.3042, 0.5345, 0.111], ["O", "4e", 0.4957, 0.1831, 0.1369], ["H", "4e", 0.1129, 0.1207, 0.4807], ["H", "4e", 0.1152, 0.6448, 0.1048], ["H", "4e", 0.3013, 0.6491, 0.0518], ["H", "4e", 0.3419, 0.5129, 0.5102], ["H", "4e", 0.3532, 0.6577, 0.4073], ["H", "4e", 0.4294, 0.6295, 0.263], ["H", "4e", 0.4235, 0.1724, 0.6268]], "relaxed_in": "r²SCAN+rVV10", "starting_structure": "a measured one from the Crystallography Open Database"}, "values": {"host_band_gap_eV": 9.53, "stable_charges": [1, -1], "transition_levels": [{"charges": "+1/-1", "above_valence_band_eV": 7.09, "below_conduction_band_eV": 2.44}]}, "ground_state": {"method": "r²SCAN+rVV10", "program": "our DFT code", "energy_above_hull_meV_per_atom": 0, "magnetic_order": "none"}, "notes_on_the_results": {"notes": ["Charges from +1 to −1 were calculated, in a supercell of 96 atoms whose images lie 10.4 Å apart. There, at one mean-value k-point, away from Γ, VASP relaxed eleven defect structures with PBEsol, and then, with r²SCAN+rVV10, the best at each charge that the defect held. A relaxation stops, often at its first step in the second functional, once it is predicted to gain under 4 meV more in the first or 8 meV in the second, and that gain is counted. One that runs out of steps may have up to 50 meV left. The size correction (after Kumagai and Oba) uses a static permittivity of 6.7 to 7.7 by axis. Of three sites it is on the one that is lowest at a charge of +1, by 0.16 and 0.16 eV in PBEsol. Its other charges were started only there, and on another site its levels may differ. Of the four sites that O has, only three were calculated.", "VASP then ran DD-RSH-CAM on three of the defect's structures and on the perfect cell, with the atoms held. Those are the states that were stable in r²SCAN or might become so, and the hybrid hasn't tested any other charge. The valence-band top is the perfect cell's highest level, moved by r²SCAN's step from its k-point to the true top, and the gap of 9.5 eV is DD-RSH-CAM's by our DFT code. DD-RSH-CAM's share of exact exchange falls from 100% at short range to 43% at long range, which is the inverse of the crystal's electronic permittivity, and is half way between at 0.4 Å.", "As the Fermi level rises through the gap, the defect's charge goes from +1 to −1. (+1/−1) lies 7.09 eV above the valence-band top and 2.44 eV below the conduction-band bottom. It takes more than one electron at once (negative U), and there the charge 0 lies 1.72 eV higher.", "Counting from the valence-band top, the study from r²SCAN+rVV10's energies, in HSE06's gap of 6.5 eV, has (+1/−1) at 4.62 eV. That puts (+1/−1) 1.89 eV below HSE06's conduction-band bottom.", "At a charge of +1, it has 5 H at 1.60 to 1.77 Å, where O had 5 H at 0.98 to 1.71 Å. At a charge of −1, it has 3 H at 1.46 to 1.70 Å, where O had 4 H at 0.98 to 1.71 Å (of which 1 H is now 2.75 Å away), and lies 0.6 Å off the site, and 2 H atoms have moved 1.4 to 1.6 Å off their sites.", "At a charge of +1, DD-RSH-CAM leaves a force of 2.5 eV/Å, net of any in the perfect cell, on an atom, so that state might gain up to some tenths of an eV by relaxing.", "The remaining notes are on the crystal's structure and ground state.", "Its volume ends 6% smaller than in the measured structure from which it began. The calculation leaves out thermal and zero-point expansion."]}, "run_times": {"this_property": ["Our DFT code, r²SCAN DFPT permittivity and Born charges with their ground state (48 atoms, 24 k-points, further k-points of its own for the field's response): 58 s on 16 vCPUs (Intel Xeon).", "Our DFT code, RPA@r²SCAN dielectric matrix at one q-point with its ground state (48 atoms, 2 k-points, 2,036 empty bands, 150 eV screening cutoff): 73 s on 16 vCPUs (AMD EPYC).", "Our DFT code, DD-RSH-CAM single point (48 atoms, 12 k-points): 74 s on 16 vCPUs (AMD EPYC).", "Our DFT code, DD-RSH-CAM's screened stand-in single point with band energies (48 atoms, 12 k-points, bands at 2 k-points): 1.7 min on 16 vCPUs (AMD EPYC).", "Our DFT code, r²SCAN single point, 2 runs (48 atoms): 7 s (24 k-points) and 13 s (80 k-points) on 16 vCPUs (AMD EPYC).", "Our DFT code, r²SCAN single point with band energies, 2 runs (48 atoms, 24 k-points): 8 s (bands at 21 k-points) and 16 s (bands at 72 k-points) on 16 vCPUs (AMD EPYC).", "Our DFT code, HSE06 single point with band energies (48 atoms, 12 k-points, bands at 2 k-points): 1.9 min on 16 vCPUs (AMD EPYC).", "Our DFT code, r²SCAN single point with band energies (48 atoms, 48 k-points, bands at 4 k-points): 9 s on 16 vCPUs (AMD EPYC).", "Our DFT code, r²SCAN DFPT Γ-point phonons, permittivity and Born charges with their ground state (48 atoms, 24 k-points, further k-points of its own for the field's response): 74 s on 16 vCPUs (AMD EPYC).", "pydefect, finite-size charge corrections, 13 runs: 2 to 3 s each on 4 vCPUs, summing to 35 s.", "Its runs, timed or not, include those on the perfect crystal, and the semilocal search for the defect's structures."]}}